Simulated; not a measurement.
{"formula": "LiSrAlF6", "space_group": "P2_1/c", "property": "relaxed structure and formation energy", "method": {"name": "r²SCAN", "program": "dft", "known_error": "On oxides and halides in our tests, it missed measured formation enthalpies by 0.07 eV per atom and volumes by 1% on average. Its competing phases and elements may have used any of our builds. Put on one zero, their energies agreed within 0.13 meV per atom in nine of ten, but about one magnetic run in fifty ended in another state."}, "notes": ["A learned potential took the relaxation's first steps, and DFT finished it. No distortion of lower symmetry was looked for, except any that an order of spins or orbitals brings, so the crystal may be unstable against one.", "The hull is built from a list of measured and predicted phases of these elements, in the same method. Most of those were relaxed by a learned potential and then loosely by DFT, which in a few left the potential's cell as it was.", "A label such as F1 counts that element's sites, in the structure's order.", "The formation energy is relative to bcc Li, fcc Sr (ferromagnetic in r²SCAN, unlike the real metal; the moments lower that metal by about 8 meV per Sr atom), fcc Al and F₂ molecules.", "The relaxed crystal is itself among the listed phases, one from the Materials Project.", "The gap of a halide in r²SCAN is typically 25 to 35% too narrow, by our tests."], "structure": {"cell": {"a": 5.032, "b": 10.172, "c": 8.38, "beta": 90.72}, "sites": [["Li", "4e", 0.2418, 0.0743, 0.1646], ["Sr", "4e", 0.1752, 0.6802, 0.0254], ["Al", "4e", 0.2668, 0.0986, 0.761], ["F", "4e", 0.0338, 0.5155, 0.8177], ["F", "4e", 0.0967, 0.2426, 0.2292], ["F", "4e", 0.1332, 0.1061, 0.9564], ["F", "4e", 0.3626, 0.1115, 0.5545], ["F", "4e", 0.3979, 0.5664, 0.2824], ["F", "4e", 0.4251, 0.6645, 0.6765]], "relaxed_in": "r²SCAN", "before_relaxation": {"source": "a calculated one from the Materials Project", "space_group": "P2_1/c", "cell": {"a": 5.157, "b": 10.267, "c": 8.507, "beta": 91.06}, "sites": [["Li", "4e", 0.2446, 0.0686, 0.1678], ["Sr", "4e", 0.1696, 0.6856, 0.0254], ["Al", "4e", 0.2744, 0.097, 0.7608], ["F", "4e", 0.0247, 0.5175, 0.8239], ["F", "4e", 0.1059, 0.2425, 0.2323], ["F", "4e", 0.1409, 0.1018, 0.9551], ["F", "4e", 0.3803, 0.1171, 0.5595], ["F", "4e", 0.3946, 0.571, 0.2762], ["F", "4e", 0.4175, 0.654, 0.6669]]}}, "values": {"formation_energy_eV_per_atom": -3.858, "energy_above_hull_meV_per_atom": 10, "cohesive_energy_eV_per_atom": 5.22, "band_gap_eV": 8.36, "gap_is_direct": true, "least_direct_gap_eV": 8.36, "density_g_per_cm3": 3.65, "volume_Å3_per_atom": 11.91, "magnetic_order": "none", "dimensions_of_bonding": 3, "is_polar": false, "nearest_neighbours_Å": {"Al–F": 1.76, "Li–F": 1.85, "Sr–F": 2.38}, "neighbours": {"Li": "5 F (4 at 1.85 to 1.94 and 1 at 2.60 Å) [1 more F at 2.81 Å]", "Sr": "9 F at 2.38 to 2.87 Å [2 more F at 3.12 to 3.20 Å]", "Al": "6 F at 1.76 to 1.85 Å [AlF₆ octahedron, angles 85 to 97°]", "F1 and F2": "1 Al at 1.85 Å, 1 Li at 1.90 to 1.94 Å and 2 Sr at 2.51 to 2.64 Å", "F3 and F5": "1 Al at 1.78 to 1.81 Å, 1 Li at 1.85 to 1.86 Å and 1 Sr at 2.68 Å", "F4": "1 Al at 1.81 Å and 2 Sr at 2.53 and 2.87 Å", "F6": "1 Al at 1.76 Å, 1 Sr at 2.38 Å and 1 Li at 2.60 Å"}, "shortest_distances_of_other_pairs_Å": {"Li–Al": 3.09, "Sr–Al": 3.36, "Li–Sr": 3.53, "Li–Li": 3.96}, "lowest_mixture_of_other_formulas": [{"formula": "Li2Sr7Al6F34", "space_group": "C2/m", "share_of_atoms": 0.681, "formation_energy_eV_per_atom": -4.001, "structure_is_by_analogy": true}, {"formula": "Li3AlF6", "space_group": "C2/c", "share_of_atoms": 0.278, "formation_energy_eV_per_atom": -3.476, "structure_is_from": "the Materials Project"}, {"formula": "SrF2", "space_group": "Fm-3m", "share_of_atoms": 0.042, "formation_energy_eV_per_atom": -4.24, "structure_is_from": "the Materials Project"}], "energy_above_that_mixture_meV_per_atom": 7}, "measured": ["Measured on LiSrAlF6 (trigonal, P-31c): density 3.45 g/cm³ (300 K).", "Measured on LiSrAlF6 (P-31c): optical gap 10.4 eV (optical absorption edge)."], "notes_on_the_results": {"notes": ["Through its 5 F, Li shares edges with 2 Sr and 1 Al, and corners with 3 Sr and 3 Al. Through its 9 F, Sr shares a face with 1 Al, edges with 2 Li, 1 Sr and 2 Al, and corners with 3 Li, 4 Sr and 2 Al. Through its 6 F, Al shares a face with 1 Sr, edges with 1 Li and 2 Sr, and corners with 3 Li and 2 Sr.", "The crystal lies 10 meV per atom above another structure of this formula, one from the Materials Project in space group P-31c. That structure has a formation energy of −3.867 eV per atom and 12.7 Å³ per atom, and is listed with 18 atoms in its primitive cell. On its own mesh of k-points, that structure's gap is 8.3 eV in r²SCAN. The Materials Project or the COD lists a sample in that space group.", "No moments survive from a start with parallel spins.", "The band gap is direct, at Γ. The valence bands are as high at a point near k = (0.13, 0, 0.22), to within 0.01 eV. Here k is in the reciprocal axes of the conventional cell."]}, "run_times": {"relaxation_and_ground_state": ["The learned potential PET-MAD, first guess at the structure, which DFT may not use (36 atoms): 16 s on 4 vCPUs (AMD EPYC).", "r²SCAN single point, 2 runs (36 atoms): 9 s (24 k-points, spin-polarised) and 17 s (96 k-points) on 16 vCPUs (AMD EPYC).", "r²SCAN relaxation (36 atoms, 24 k-points, 6 steps): 13 s on 16 vCPUs (AMD EPYC).", "r²SCAN single point with band energies, 2 runs (36 atoms, 24 k-points): 11 s (bands at 32 k-points) and 18 s (bands at 72 k-points) on 16 vCPUs (AMD EPYC).", "Together these used 19 vCPU-minutes."]}}